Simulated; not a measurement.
{"formula": "CuMo2O7", "space_group": "P2/c", "property": "relaxed structure and formation energy", "method": {"name": "r²SCAN+U (U = 3 eV on Cu and 2.7 eV on Mo)", "program": "dft", "known_error": "On oxides, oxysalts and halides of mono- and divalent Cu in our tests, each left out of the fit of its elements' energies, it missed measured formation enthalpies by 0.02 eV per atom on average. Its competing phases and elements may have used any of our builds. Put on one zero, their energies agreed within 0.13 meV per atom in nine of ten, but about one magnetic run in fifty ended in another state."}, "notes": ["A learned potential took the relaxation's first steps, and DFT finished it. No distortion of lower symmetry was looked for, except any that an order of spins or orbitals brings, so the crystal may be unstable against one.", "The hull is built from a list of measured and predicted phases of these elements, in the same method. Most of those were relaxed by a learned potential and then loosely by DFT, which in a few left the potential's cell as it was.", "The energies of the metals with a U, and of O₂, F₂ and Cl₂, each have a shift that is fitted to measured formation enthalpies.", "A label such as Cu1 counts that element's sites, in the structure's order.", "The formation energy is relative to Cu's fitted energy, Mo's fitted energy and O₂'s fitted energy.", "In our tests on ten oxides and oxychlorides of divalent Cu, the gap in r²SCAN with a U missed measured ones by 0.4 eV on average, and was from 1.0 too narrow to 0.4 too wide.", "r²SCAN+U can choose the wrong magnetic order, or give one to a crystal that really has none."], "caution": "Some of these results are doubtful; see the notes after them.", "values": {"formation_energy_eV_per_atom": -1.638, "energy_above_hull_meV_per_atom": 58, "band_gap_eV": 2.24, "gap_is_direct": false, "least_direct_gap_eV": 2.26, "density_g_per_cm3": 4.0, "volume_Å3_per_atom": 15.27, "magnetic_order": "antiferromagnetic", "kind_of_order_is_decided_in_this_method": true, "net_moment_μB_per_formula_unit": 0.0, "dimensions_of_bonding": 3, "is_polar": false, "nearest_neighbours_Å": {"Mo–O": 1.72, "Cu–O": 1.91}, "neighbours": {"Cu1": "6 O (4 at 1.95 and 2 at 2.42 Å) [CuO₆ octahedron, uneven bonds, angles 84 to 107°]", "Cu2": "5 O (4 at 1.91 to 1.96 and 1 at 2.39 Å)", "Mo1 and Mo3": "5 O (4 at 1.72 to 1.92 and 1 at 2.32 to 2.40 Å) [distorted MoO₅ trigonal bipyramid]", "Mo2": "4 O at 1.72 to 1.83 Å [MoO₄ tetrahedron, angles 105 to 112°]", "O1 and O5": "2 Mo at 1.83 to 1.92 Å (139 to 160° apart)", "O2, O3, O7, O8 and O9": "1 Mo at 1.74 to 1.77 Å and 1 Cu at 1.91 to 1.95 Å (Mo–O–Cu 136 to 170°)", "O4 and O10": "2 Mo (1 at 1.72 to 1.76 and 1 at 2.32 to 2.40 Å) (105 to 124° apart)", "O6": "1 Mo at 1.72 Å and 1 Cu at 2.42 Å (Mo–O–Cu 147°)", "O11": "1 Mo at 1.77 Å and 2 Cu at 1.96 and 2.39 Å"}, "shortest_distances_of_other_pairs_Å": {"Mo–Mo": 3.24, "Cu–Mo": 3.35, "Cu–Cu": 3.44}, "lowest_mixture_of_other_formulas": [{"formula": "CuMoO4", "space_group": "P-1", "share_of_atoms": 0.6, "formation_energy_eV_per_atom": -1.559, "structure_is_from": "the Materials Project"}, {"formula": "MoO3", "space_group": "P2_1/c", "share_of_atoms": 0.4, "formation_energy_eV_per_atom": -1.901, "structure_is_from": "the Materials Project"}], "energy_above_that_mixture_meV_per_atom": 58}, "structure": {"cell": {"a": 10.937, "b": 7.868, "c": 10.646, "beta": 91.17}, "sites": [["Cu", "2e", 0, 0.0467, 0.25], ["Cu", "4g", 0.3642, 0.4389, 0.9292], ["Mo", "4g", 0.0097, 0.2986, 0.5309], ["Mo", "4g", 0.3306, 0.2501, 0.6413], ["Mo", "4g", 0.3421, 0.204, 0.2082], ["O", "2f", 0.5, 0.1205, 0.25], ["O", "4g", 0.0041, 0.2226, 0.1217], ["O", "4g", 0.0344, 0.1298, 0.8739], ["O", "4g", 0.0953, 0.463, 0.9404], ["O", "4g", 0.171, 0.3067, 0.606], ["O", "4g", 0.2192, 0.0876, 0.2585], ["O", "4g", 0.3147, 0.2836, 0.056], ["O", "4g", 0.3461, 0.3868, 0.3045], ["O", "4g", 0.3631, 0.2614, 0.8028], ["O", "4g", 0.3652, 0.0505, 0.5868], ["O", "4g", 0.4194, 0.3988, 0.558]], "relaxed_in": "r²SCAN+U (U = 3 eV on Cu and 2.7 eV on Mo)", "before_relaxation": {"source": "a calculated one from the Alexandria database", "space_group": "P2/c", "cell": {"a": 11.51, "b": 7.94, "c": 10.717, "beta": 91.84}, "sites": [["Cu", "2e", 0, 0.0408, 0.25], ["Cu", "4g", 0.3645, 0.439, 0.9267], ["Mo", "4g", 0.0149, 0.3006, 0.5277], ["Mo", "4g", 0.3284, 0.2502, 0.6375], ["Mo", "4g", 0.3473, 0.205, 0.2054], ["O", "2f", 0.5, 0.1207, 0.25], ["O", "4g", 0.0029, 0.2182, 0.1249], ["O", "4g", 0.0288, 0.133, 0.8735], ["O", "4g", 0.0908, 0.463, 0.9433], ["O", "4g", 0.173, 0.3008, 0.5995], ["O", "4g", 0.2278, 0.0941, 0.2592], ["O", "4g", 0.3168, 0.2839, 0.0504], ["O", "4g", 0.3526, 0.3918, 0.3002], ["O", "4g", 0.3608, 0.2631, 0.801], ["O", "4g", 0.366, 0.0488, 0.5857], ["O", "4g", 0.415, 0.3987, 0.5537]]}}, "notes_on_the_results": {"notes": ["Through its 6 O, Cu1 shares corners with 6 Mo. Through its 5 O, Cu2 shares an edge with 1 Cu, and corners with 5 Mo. Through its 5 O, Mo1 shares an edge with 1 Mo, and corners with 2 Cu and 1 Mo (Mo–O–Mo 160°). Through its 4 O, Mo2 shares corners with 3 Cu and 2 Mo (Mo–O–Mo 124 to 160°). Through its 5 O, Mo3 shares corners with 3 Cu and 2 Mo (Mo–O–Mo 124 to 139°).", "The MoO₃ in the mixture lies 29 meV per atom below a measured form, which is in space group Pnma (COD 9014987).", "Occupations of the d shells' natural orbitals, out of 1 for each spin, with U = 3 eV on Cu and 2.7 eV on Mo: Cu1, majority 0.99 × 4, 0.98 and minority 0.99 × 3, 0.98, 0.26; Cu2, majority 0.99 × 4, 0.98 and minority 0.99 × 3, 0.98, 0.29; Mo1, 0.42, 0.41, 0.39, 0.38, 0.36 in both spins; Mo2, 0.42, 0.41, 0.39, 0.38, 0.36 in both spins. Other sites are left out.", "The electrons with a U may settle in several states, and this is the lowest that a search found in this cell.", "The band gap is indirect, from the zone-boundary point k = (0.5, 0, −0.5) to the zone-boundary point k = (0, 0, 0.5). At their nearest, the two edges' k-points lie 0.29 Å⁻¹ apart. The least direct gap lies at the zone-boundary point k = (0.5, 0, −0.5). Here k is in the reciprocal axes of the conventional cell."]}, "run_times": {"relaxation_and_ground_state": ["The learned potential PET-MAD, first guess at the structure, which DFT may not use (60 atoms): 16 s on 4 vCPUs (Intel Xeon).", "r²SCAN+U single point, 2 runs (60 atoms, spin-polarised): 51 s (8 k-points, light settings) and 1.7 min (12 k-points) on 4 vCPUs.", "r²SCAN+U single point, 4 runs (60 atoms, spin-polarised): from 15 s (12 k-points) to 2.6 min (48 k-points) on 16 vCPUs, summing to 5.5 min.", "r²SCAN+U single point (60 atoms, 48 k-points, spin-polarised): 5 s on one H100 GPU.", "r²SCAN+U search for the lowest filling of the orbitals, 2 runs (60 atoms, 4 k-points, spin-polarised, light settings): 76 s to 3.1 min each on 4 vCPUs (AMD EPYC 9R45).", "r²SCAN+U relaxation (60 atoms, 12 k-points, spin-polarised, 8 steps): 53 s on 16 vCPUs (AMD EPYC).", "r²SCAN+U single point, 29 runs (light settings): from 11 s (60 atoms, 12 k-points) to 62 s (120 atoms, 9 k-points, spin-polarised) on 16 vCPUs (AMD EPYC), summing to 19 min.", "r²SCAN+U single point with band energies, 3 runs (60 atoms, 48 k-points, spin-polarised): from 2.5 min (bands at 10 k-points) to 7.1 min (bands at 59 k-points) on 16 vCPUs, summing to 13 min.", "Together these used 11 vCPU-hours and 5 s of an H100."]}}